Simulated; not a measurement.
{"formula": "TbPt2Sn", "space_group": "P6_3/mmc", "property": "surface energy and work function", "of": {"face": "(0 0 0 1)", "terminations": ["half a plane of Pt, with Sn at 0.80 Å beneath it as cut", "half a plane of Pt, with Tb at 1.47 Å beneath it as cut"]}, "method": {"name": "r²SCAN on a slab", "program": "our DFT code", "known_error": "In our r²SCAN tests, work functions were 0.2 eV too low on average and up to 0.7 (37 faces of 16 crystals), and five elements' mean surface energies within 21% of measurement; compounds' are untested."}, "notes": ["The surface stress is rough: in our test on one face of a metal, it went from 0.8 to 1.9 N/m with the mesh and the thickness.", "The cut leaves half of one plane on each side, and a face that ends in a whole plane can have very different values.", "The cut breaks 16.9 Tb–Pt (3.00 to 3.08 Å), 16.9 Tb–Sn (3.47 Å), 11.3 Pt–Pt (2.94 to 3.07 Å) and 8.4 Pt–Sn (2.74 Å) bonds per nm², for the two new faces together.", "The slab's two sides differ, so its energy and stress are their means, and any pair of numbers is in the order of the terminations.", "The slab is bare and stoichiometric. A learned potential (PET-OMat) chose its cut and starting positions, from which r²SCAN relaxed it, with its middle held. A reconstruction may have been missed, and no other thickness was tried.", "The values leave out spin–orbit coupling.", "The remaining notes are on the crystal's structure and ground state.", "Tb is calculated as trivalent, with its 4f electrons held in the core, so their moment and levels are left out. Its PAW file is pslibrary's, regenerated with an added f projector that was set by agreement with VASP.", "The ground state's values with spin–orbit coupling are our DFT code's without it, plus the changes that VASP finds in r²SCAN, since our DFT code can't add it with our PAW files that hold 4f electrons in the core."], "caution": "The crystal's structure or ground state is in some doubt; see the notes after the results.", "values": {"mean_surface_energy_J_per_m2": 1.37, "work_function_eV": [4.47, 3.57], "mean_tensile_surface_stress_averaged_over_directions_N_per_m": 1.2, "outer_atoms_move_out_from_slab_middle_A": [{"Pt": -0.39}, {"Pt": -0.27}]}, "structure": {"cell": {"a": 4.529, "c": 9.1}, "sites": [["Tb", "2c", "1/3", "2/3", 0.25], ["Pt", "4f", "1/3", "2/3", 0.5885], ["Sn", "2a", 0, 0, 0]], "relaxed_in": "r²SCAN", "starting_structure": "a calculated one from the Materials Project", "slab": {"atoms": 32, "thickness_A": 18.2, "surface_cell": {"a": 4.53, "b": 7.84, "gamma": 90.0}}}, "ground_state": {"method": "r²SCAN", "program": "our DFT code", "energy_above_hull_meV_per_atom": 0, "magnetic_order_without_4f_moments": "none"}, "notes_on_the_results": {"notes": ["Another cut of this face gives 1.42 J/m², as the mean of its two sides.", "The remaining notes are on the crystal's structure and ground state.", "Learned potentials relaxed some other structures of this formula and put them higher, and DFT didn't calculate them, so one may still be lower."]}, "run_times": {"this_property": ["The learned potential PET-OMat, first guess at the structure, which DFT may not use (8 atoms): 7 s on 4 vCPUs (AMD EPYC).", "The learned potential PET-OMat, screening and relaxations of candidate slabs, 3 runs (at most 112 atoms): from 25 s (1 face) to 3.9 min (13 faces) on 16 vCPUs (AMD EPYC), summing to 5.2 min.", "Our DFT code, r²SCAN relaxation in a fixed cell, 6 runs (cell with vacuum): from 18 s (16 atoms, 64 k-points, 5 steps) to 4.4 min (80 atoms, 16 k-points, 6 steps) on 16 vCPUs (AMD EPYC), summing to 10 min.", "Our DFT code, r²SCAN single point, 9 runs: from 17 s (16 atoms, 144 k-points, cell with vacuum) to 2.3 min (40 atoms, 48 k-points, cell with vacuum) on 16 vCPUs, summing to 11 min.", "Our DFT code, r²SCAN single point, 2 runs (8 atoms): 15 s (1,152 k-points) and 62 s (1,224 k-points) on 4 vCPUs (Intel Xeon).", "Together these used 7.0 vCPU-hours.", "These runs were for 6 cuts of its faces together."]}}